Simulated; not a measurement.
{"formula": "PdCrO2", "space_group": "R-3m", "property": "orbital make-up of the electronic states", "method": {"name": "r²SCAN+U (U = 1 eV on Cr), with Löwdin's projections of the states", "program": "our DFT code", "known_error": "In our tests on eleven compounds of Cr to Ni, VASP's U, which acts on other orbitals than our DFT code's, gave the d states 1 to 9 points more of the valence edge, in one made the lowest empty state another band's, and moved the d states' centre up by up to 0.4 eV and the anion's p down by up to 0.6 in the five where those were compared, while another choice of orbitals often changes a share by 10 to 60% of itself."}, "notes": ["Our DFT code projects the states on free atoms' orbitals, made orthogonal by Löwdin's method, and our own script averages over energy, so counts and shares are approximate.", "A shell's centre is the mean energy of the middle 80% of its filled states, over all its element's atoms, and its marks are the means around their 10% and 90% points. Its count includes its share of the bonds, so a formally empty shell has one too.", "What a shell has below the lowest energy that is counted, as in the 2s bands of N, O and F, is left out, so its count can be short.", "Energies are from the Fermi level, and states are counted down to −12 eV. A shell may have gaps between its marks, so its centre is a mean and needn't be a level. Weight in a distant band can pull a mark far out, and the centre too.", "The U lowers the filled states of the shell that it acts on and raises the empty ones, so these figures depend on its size.", "Densities of states are of both spins, and are converged to about 5%, except beside narrow peaks and in dips. Those at the Fermi level are averaged over about 0.1 eV, so beside a steep edge they take in its tail.", "The rest of the states lies in shells that aren't named, such as most elements' outer s, or in no orbital, as between the atoms. Most metals' empty p shells aren't projected on, so their neighbours' counts and shares take in part of that weight.", "The remaining notes are on the crystal's structure and ground state.", "A non-collinear magnetic order, of which none was calculated, may be lower.", "r²SCAN+U can choose the wrong magnetic order, or give one to a crystal that really has none."], "caution": "The crystal's structure or ground state is in some doubt; see the notes after the results.", "values": {"filled_shells": {"Pd 4d": {"electrons_per_atom": 8.9, "centre_eV": -2.43, "lower_mark_eV": -5.2, "upper_mark_eV": -1.1}, "Cr 3d": {"electrons_per_atom": 4.1, "centre_eV": -3.3, "lower_mark_eV": -6.9, "upper_mark_eV": -1.3}, "O 2p": {"electrons_per_atom": 5.0, "centre_eV": -5.18, "lower_mark_eV": -7.2, "upper_mark_eV": -2.2}}, "states_at_the_fermi_level_per_eV_per_atom": 0.13, "mean_states_per_eV_per_atom_in_ranges_from_the_fermi_level": {"−1.5 to 0 eV": 0.59, "−0.3 to 0 eV": 0.11, "0 to 0.3 eV": 0.14, "0 to 1.5 eV": 0.17}, "shares_at_the_fermi_level_percent": {"Pd 4d": 65, "O 2p": 13, "Cr 3d": 4, "the rest": 18}, "states_at_the_fermi_level_per_eV_per_atom_of_its_element": {"Pd 4d": 0.33, "Cr 3d": 0.022, "O 2p": 0.033}}, "structure": {"cell": {"a": 2.929, "c": 18.145}, "sites": [["Pd", "3a", 0, 0, 0], ["Cr", "3b", 0, 0, 0.5], ["O", "6c", 0, 0, 0.1106]], "relaxed_in": "r²SCAN+U (U = 1 eV on Cr)", "starting_structure": "a calculated one from the Materials Project"}, "ground_state": {"method": "r²SCAN+U", "program": "our DFT code", "energy_above_hull_meV_per_atom": 0, "magnetic_order": "antiferromagnetic"}, "notes_on_the_results": {"notes": ["Within 1.5 eV of the Fermi level the density of states, per eV and atom and averaged over about 0.1 eV, is highest (1.45) at the lower end of that range. Within 1.5 eV of the Fermi level it is lowest (0.000) at the upper end of that range.", "The remaining notes are on the crystal's structure and ground state.", "In its magnetic order, a distortion strains the crystal by up to 0.4% and shifts atoms by up to 0.02 Å, which is averaged out in the structure that is given.", "The electrons with a U may settle in several states, and this is the lowest that a search found in this cell.", "The crystal comes out as a metal with its U, which suits insulators: a U favours moments, and an order of charges or orbitals that would open a gap can be missed."]}, "run_times": {"this_property": ["Our DFT code, r²SCAN+U single point with density of states (16 atoms, 252 k-points, 1,694-point k-mesh for the density of states, spin-polarised): 96 s on 16 vCPUs (AMD EPYC)."]}}